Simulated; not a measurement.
{"series": "Permittivity and gap: Ruddlesden–Popper Sr₄Ti₃O₁₀ with n times 1 La for Sr and 1 Na for Sr, in the lowest arrangement found, stress-free", "what_changes": "the share", "about": "These values are gathered from the members' own records, and the series may have further members that aren't given here. A pair of members is compared in the methods that have both. The methods disagree on it if two put it in opposite orders, each by more than any stated margin, and it's otherwise too close to tell if one is within that margin. Signs are counted likewise. A percentage is null where the mean size is within the margin. Agreement between methods doesn't show that they're right.", "quantities": [{"quantity": "1000 over the mean static permittivity", "methods_and_checks": [{"for": ["n = 0"], "about": "DFT in VASP at 0 K, in small ordered cells, from structures that the learned potential PET-MAD proposed. Each functional has its own relaxations. A ferroelectric cell's permittivity is that of one frozen domain. So a dopant or strain that makes it more polar can lower it here, and yet raise it at room temperature, by bringing the Curie point nearer. No such permittivity has a check against measurements. Of the checks against measurements that bear on such cells, r²SCAN+rVV10 passed 2 and missed 2, as the members' records say."}, {"for": ["n = 1 in 2 formula units, Sr₆LaNaTi₆O₂₀", "n = 2 in 2 formula units, Sr₄La₂Na₂Ti₆O₂₀"], "about": "DFT in VASP at 0 K, in small ordered cells, from structures that the learned potential PET-MAD proposed. Each functional has its own relaxations. A ferroelectric cell's permittivity is that of one frozen domain. So a dopant or strain that makes it more polar can lower it here, and yet raise it at room temperature, by bringing the Curie point nearer. No such permittivity has a check against measurements. Of the checks against measurements that bear on such cells, r²SCAN+rVV10 passed 2 and missed 3, as the members' records say. It missed the check of changes with doping and alloying. A doped cell is one arrangement in one shape of cell, either of which can decide the sign of a change."}], "members": [{"member": "n = 0", "note": "Its own record lists a doubt.", "r²SCAN+rVV10": 5.4, "PBEsol": 2.0, "LDA": 6.7}, {"member": "n = 1 in 2 formula units, Sr₆LaNaTi₆O₂₀", "note": "By formal charges, its ions' shifts give a polarisation in µC/cm² of 3.8 in r²SCAN+rVV10, 5.1 in PBEsol and 4.1 in the LDA. Its own record lists a doubt.", "r²SCAN+rVV10": 9.1, "PBEsol": 9.3, "LDA": 11.4}, {"member": "n = 2 in 2 formula units, Sr₄La₂Na₂Ti₆O₂₀", "note": "As the cell repeats, its added Na and La atoms form endless sheets of sites under 4 Å apart. By formal charges, its ions' shifts give a polarisation in µC/cm² of 3.9 in r²SCAN+rVV10, 4.6 in PBEsol and 4.7 in the LDA. Its own record lists a doubt.", "r²SCAN+rVV10": 13.3, "PBEsol": 10.7, "LDA": 15.0}], "agreement": {"margin": 0.4, "all methods": {"on_each_member's_sign": {"agree": 3, "disagree": 0}, "on_each_pair's_order": {"agree": 3, "disagree": 0}}, "PBEsol against r²SCAN+rVV10": {"on_each_member's_sign": {"agree": 3, "disagree": 0}, "on_each_pair's_order": {"agree": 3, "disagree": 0}, "mean_difference": -1.93, "mean_absolute_difference_as_percent_of_the_mean_size": 22.3, "mean_absolute_difference_in_changes_between_members_as_percent_of_their_mean_size": 45.6}, "LDA against r²SCAN+rVV10": {"on_each_member's_sign": {"agree": 3, "disagree": 0}, "on_each_pair's_order": {"agree": 3, "disagree": 0}, "mean_difference": 1.77, "mean_absolute_difference_as_percent_of_the_mean_size": 19.1, "mean_absolute_difference_in_changes_between_members_as_percent_of_their_mean_size": 12.7}}}, {"quantity": "the permittivity between fields of ±1 MV/cm along the most polarisable axis", "methods_and_checks": [{"for": ["n = 0"], "about": "DFT in VASP at 0 K, in small ordered cells, from structures that the learned potential PET-MAD proposed. Each functional has its own relaxations. Of the checks against measurements that bear on such cells, r²SCAN+rVV10 passed none and missed 1, as the members' records say."}, {"for": ["n = 1 in 2 formula units, Sr₆LaNaTi₆O₂₀", "n = 2 in 2 formula units, Sr₄La₂Na₂Ti₆O₂₀"], "about": "DFT in VASP at 0 K, in small ordered cells, from structures that the learned potential PET-MAD proposed. Each functional has its own relaxations. Of the checks against measurements that bear on such cells, r²SCAN+rVV10 passed none and missed 1, as the members' records say. A doped cell is one arrangement in one shape of cell, either of which can decide the sign of a change."}], "members": [{"member": "n = 0", "note": "Its own record lists a doubt.", "r²SCAN+rVV10": 147.0, "PBEsol": 172.0, "LDA": 135.0}, {"member": "n = 1 in 2 formula units, Sr₆LaNaTi₆O₂₀", "note": "Its own record lists a doubt.", "r²SCAN+rVV10": 123.0, "PBEsol": 127.0, "LDA": 102.0}, {"member": "n = 2 in 2 formula units, Sr₄La₂Na₂Ti₆O₂₀", "note": "As the cell repeats, its added Na and La atoms form endless sheets of sites under 4 Å apart. Its own record lists a doubt.", "r²SCAN+rVV10": 88.9, "PBEsol": 106.0, "LDA": 83.3}], "agreement": {"margin": 4.0, "all methods": {"on_each_member's_sign": {"agree": 3, "disagree": 0}, "on_each_pair's_order": {"agree": 3, "disagree": 0}}, "PBEsol against r²SCAN+rVV10": {"on_each_member's_sign": {"agree": 3, "disagree": 0}, "on_each_pair's_order": {"agree": 3, "disagree": 0}, "mean_difference": 15.4, "mean_absolute_difference_as_percent_of_the_mean_size": 12.8, "mean_absolute_difference_in_changes_between_members_as_percent_of_their_mean_size": 36.1}, "LDA against r²SCAN+rVV10": {"on_each_member's_sign": {"agree": 3, "disagree": 0}, "on_each_pair's_order": {"agree": 3, "disagree": 0}, "mean_difference": -12.9, "mean_absolute_difference_as_percent_of_the_mean_size": 10.8, "mean_absolute_difference_in_changes_between_members_as_percent_of_their_mean_size": 26.5}}}, {"quantity": "the gap, in eV", "methods_and_checks": [{"for": ["n = 0"], "about": "DFT in VASP at 0 K, in small ordered cells, from structures that the learned potential PET-MAD proposed. Each functional has its own relaxations, but for the hybrids and any G₀W₀, which are on the r²SCAN+rVV10 structures. Of the checks against measurements that bear on such cells, HSE06 passed 1 and missed none, as the members' records say."}, {"for": ["n = 1 in 2 formula units, Sr₆LaNaTi₆O₂₀", "n = 2 in 2 formula units, Sr₄La₂Na₂Ti₆O₂₀"], "about": "DFT in VASP at 0 K, in small ordered cells, from structures that the learned potential PET-MAD proposed. Each functional has its own relaxations, but for the hybrids and any G₀W₀, which are on the r²SCAN+rVV10 structures. Of the checks against measurements that bear on such cells, HSE06 passed 1 and missed none, as the members' records say. A doped cell is one arrangement in one shape of cell, either of which can decide the sign of a change."}], "members": [{"member": "n = 0", "note": "Its own record lists a doubt.", "r²SCAN+rVV10": 2.27, "PBEsol": 1.87, "LDA": 1.88, "HSE06": 3.4, "dielectric-dependent hybrid": 3.45}, {"member": "n = 1 in 2 formula units, Sr₆LaNaTi₆O₂₀", "note": "Its own record lists a doubt.", "r²SCAN+rVV10": 2.39, "PBEsol": 1.99, "LDA": 1.98, "HSE06": 3.53, "dielectric-dependent hybrid": 3.61}, {"member": "n = 2 in 2 formula units, Sr₄La₂Na₂Ti₆O₂₀", "note": "As the cell repeats, its added Na and La atoms form endless sheets of sites under 4 Å apart. Its own record lists a doubt.", "r²SCAN+rVV10": 2.56, "PBEsol": 2.14, "LDA": 2.14, "HSE06": 3.69, "dielectric-dependent hybrid": 3.83}], "agreement": {"margin": 0.02, "all methods": {"on_each_member's_sign": {"agree": 3, "disagree": 0}, "on_each_pair's_order": {"agree": 3, "disagree": 0}}, "PBEsol against r²SCAN+rVV10": {"on_each_member's_sign": {"agree": 3, "disagree": 0}, "on_each_pair's_order": {"agree": 3, "disagree": 0}, "mean_difference": -0.407, "mean_absolute_difference_as_percent_of_the_mean_size": 16.9, "mean_absolute_difference_in_changes_between_members_as_percent_of_their_mean_size": 6.9}, "LDA against r²SCAN+rVV10": {"on_each_member's_sign": {"agree": 3, "disagree": 0}, "on_each_pair's_order": {"agree": 3, "disagree": 0}, "mean_difference": -0.407, "mean_absolute_difference_as_percent_of_the_mean_size": 16.9, "mean_absolute_difference_in_changes_between_members_as_percent_of_their_mean_size": 10.3}, "HSE06 against r²SCAN+rVV10": {"on_each_member's_sign": {"agree": 3, "disagree": 0}, "on_each_pair's_order": {"agree": 3, "disagree": 0}, "mean_difference": 1.13, "mean_absolute_difference_as_percent_of_the_mean_size": 47.1, "mean_absolute_difference_in_changes_between_members_as_percent_of_their_mean_size": 3.4}, "dielectric-dependent hybrid against r²SCAN+rVV10": {"on_each_member's_sign": {"agree": 3, "disagree": 0}, "on_each_pair's_order": {"agree": 3, "disagree": 0}, "mean_difference": 1.22, "mean_absolute_difference_as_percent_of_the_mean_size": 50.8, "mean_absolute_difference_in_changes_between_members_as_percent_of_their_mean_size": 31.0}}}]}